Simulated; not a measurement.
{"material": "Hf0.5Zr0.5O2 with Ti on 6.25% of the cation sites, as a (001) film at -1% biaxial strain", "wanted": "its permittivity, stiffness and piezoelectric constants", "series": ["Hf0.5Zr0.5O2 with 2 X on cation sites, in a cell of 32 formula units, as a (001) film at -1% strain: the element X changes", "Hf0.5Zr0.5O2 with 2 Ti on cation sites, in a cell of 32 formula units, as a (001) film: the strain changes", "Fluorite oxides with 2 Ti on cation sites, in a cell of 32 formula units, as a (001) film at -1% strain: the host changes"], "method": "Plane-wave PAW DFT in our DFT code, at 0 K, in a neutral periodic cell of 32 formula units, Hf15Zr15Ti2O64, with a smooth cutoff centred at 570 eV (510 in HSE06). Structures were searched with the learned potential PET-MAD, and relaxed on the forces of r²SCAN+rVV10. The cations are in one fixed quasi-random arrangement. The search for the tetragonal phase leans against forms in which Hf and Zr lose their eighth bond, so such a form can lie lower. The film is a bulk cell with no surfaces, whose plane is held at this strain from the same composition's stress-free polar phase (positive is tensile). It can stretch and shear out of that plane. The other phases are clamped to that plane, each in the lowest of the orientations that fit it best. One that wasn't found may last in an orientation that fits less well. Values in r²SCAN, PBEsol and LDA are each relaxed again in that functional, on its own lattice. Gaps are between the last filled and the first empty level on four k-points that include Γ, after a search for lower electronic states, and HSE06's are on the r²SCAN+rVV10 structures. Optical permittivities and Born charges are by perturbation theory, on k-points that our DFT code refines. The ions' harmonic response, the stiffness and the Berry phases are by finite differences on the k-point (¼, ¼, ¼).", "definitions": "Permittivities are relative and at fixed strain, stiffnesses are at fixed field, and piezoelectric constants are the proper ones. All are those of one domain, with no part from moving walls, hopping defects or a change of phase. Axes 1, 2 and 3 are x, y and z, which lie along or near each cell's a, b and c. In the polar phase a is the long axis, and c points along the polarisation as counted from the fluorite structure. The tetragonal phase has a cell like the fluorite's, and its fourfold axis is that of its largest shift, which is usually a. d33f is along the normal of the film, with the plane across it clamped. A mean is a third of the trace. Stiffnesses are the slopes of the stress in the strained state, and C13 is that of σ3. The effective polar frequency is that at which one vibration with all the Born charges' strength would give the ions' part of the permittivity. The shifts are means along axis 3, for a field or a strain along it, and linearity is tested only there. Coordinations are Hoppe's effective ones.", "known_errors": ["Mean errors of r²SCAN+rVV10 against measurements at room temperature, with marks that were set beforehand: monoclinic and polar fluorites' static permittivity, 17% on 4 values (mark 25%); bulk yttria-stabilised zirconia's static permittivity, 21% on 4 values (mark 20%) and 44% on 1 change with doping, which misses; doped tetragonal and cubic films' static permittivity, 41% on 6 values (mark 25%), which misses; yttria-stabilised zirconia's optical permittivity, 9% on 1 value (mark 10%).", "For HfO2 and its alloys alone, the sizes were off by these amounts: static permittivity −31 to +145% (8 values).", "For ZrO2 and its alloys alone, the sizes were off by these amounts: static permittivity −11 to +27% (6 values); optical permittivity +9% (1 value).", "Laboratories differ by up to about half on these permittivities. Stiffnesses, piezoelectric constants, strained films and uncompensated vacancies weren't checked against measurements.", "Against denser k-meshes, in one or two doped cells, the semilocal permittivities, stiffnesses and e33 moved by 0.2% at most, and the shears' e by under 2%, but the one k-point splits tetragonal HfO2's two equal principal values by up to 6%.", "In 16 polar cells VASP, along our DFT code's patterns of shifts, differed on average by 2.9% in the ions' part of ε33, 3.7% in e33 and 0.6% in C33.", "In 3 doped hafnias, the standard deviation between two or three quasi-random arrangements was 0 to 2% in the monoclinic phase's mean static permittivity, 1 to 5% in the polar one's, 18 to 39% in the tetragonal one's and 7 to 43% in e33.", "In 5 doped zirconias, the standard deviation between two or three quasi-random arrangements was 0 to 1% in the monoclinic phase's mean static permittivity, 1 to 10% in the polar one's, 2 to 7% in the tetragonal one's and 3 to 32% in e33."], "doubts": ["Some of these results are doubtful; see the notes after them."], "phases": {"polar orthorhombic (Pca2₁)": {"mean_static_permittivity": {"r²SCAN+rVV10": 23.9, "r²SCAN": 25.0, "PBEsol": 25.2, "LDA": 23.5}, "static_permittivity_normal_to_the_film": {"r²SCAN+rVV10": 25.2, "r²SCAN": 26.6, "PBEsol": 25.9, "LDA": 23.9}, "static_permittivity_11_22_33": {"r²SCAN+rVV10": [20.9, 25.6, 25.2], "r²SCAN": [21.6, 26.8, 26.6], "PBEsol": [22.2, 27.6, 25.9], "LDA": [20.8, 25.8, 23.9]}, "mean_optical_permittivity": {"r²SCAN+rVV10": 5.03, "r²SCAN": 5.0, "PBEsol": 5.48, "LDA": 5.48}, "e33_C_per_m2": {"r²SCAN+rVV10": -1.3, "r²SCAN": -1.29, "PBEsol": -1.2, "LDA": -1.34}, "e31_C_per_m2": {"r²SCAN+rVV10": -1.65, "r²SCAN": -2.15, "PBEsol": -1.53, "LDA": -1.14}, "e32_C_per_m2": {"r²SCAN+rVV10": -1.88, "r²SCAN": -1.99, "PBEsol": -1.77, "LDA": -1.65}, "e15_C_per_m2": {"r²SCAN+rVV10": -0.25, "r²SCAN": -0.35, "PBEsol": -0.24, "LDA": -0.15}, "e24_C_per_m2": {"r²SCAN+rVV10": 0.8, "r²SCAN": 0.76, "PBEsol": 0.85, "LDA": 0.88}, "d33f_pm_per_V": {"r²SCAN+rVV10": -3.24, "r²SCAN": -3.22, "PBEsol": -3.1, "LDA": -3.32}, "C11_C22_C33_GPa": {"r²SCAN+rVV10": [413, 403, 401], "r²SCAN": [378, 398, 400], "PBEsol": [399, 388, 387], "LDA": [441, 409, 403]}, "C23_C13_C12_GPa": {"r²SCAN+rVV10": [136, 119, 168], "r²SCAN": [131, 104, 149], "PBEsol": [134, 120, 165], "LDA": [145, 139, 188]}, "C44_C55_C66_GPa": {"r²SCAN+rVV10": [93, 96, 141], "r²SCAN": [91, 88, 135], "PBEsol": [85, 90, 134], "LDA": [91, 100, 145]}, "gap_eV": {"r²SCAN+rVV10": 3.42, "r²SCAN": 3.41, "PBEsol": 3.03, "LDA": 3.06, "HSE06": 4.71}, "lattice_constants_A": {"r²SCAN+rVV10": [5.19, 4.968, 5.08], "r²SCAN": [5.212, 4.98, 5.093], "PBEsol": [5.181, 4.964, 5.073], "LDA": [5.134, 4.926, 5.033]}, "what_explains_them_in_r²SCAN+rVV10": {"angles_deg": [90.1, 90.0, 90.0], "volume_per_cation_site_A3": 32.75, "density_g_per_cm3": 8.185, "by_element": {"Ti": {"coordination": 6.2, "bond_A": 2.022, "bader_charge_e": 2.36, "mean_born_charge_e": 5.21, "shift_against_O_pm_per_MV_per_cm": 1.01, "shift_against_O_pm_per_percent_of_strain": -1.23}, "Hf": {"coordination": 6.8, "bond_A": 2.123, "bader_charge_e": 2.73, "mean_born_charge_e": 5.27, "shift_against_O_pm_per_MV_per_cm": 0.74, "shift_against_O_pm_per_percent_of_strain": -0.95}, "Zr": {"coordination": 6.8, "bond_A": 2.135, "bader_charge_e": 2.69, "mean_born_charge_e": 5.36, "shift_against_O_pm_per_MV_per_cm": 0.82, "shift_against_O_pm_per_percent_of_strain": -1.01}, "O": {"coordination": 3.4, "bond_A": 2.119, "bader_charge_e": -1.34, "mean_born_charge_e": -2.65}}, "mean_stress_in_the_plane_GPa": -4.7, "anions'_mean_polar_shift_A": 0.295, "effective_polar_frequency_per_cm": 310, "ions'_part_of_the_permittivity_33": {"linear": 20.3, "between fields of ±1 MV/cm": 20.3}, "with_the_ions_clamped": {"e33_C_per_m2": 0.67, "C33_GPa": 447}, "ions'_part_of_e33_C_per_m2": {"linear": -1.97, "between strains of ±0.5%": -1.97}}}, "tetragonal (P4₂/nmc)": {"orientation": "It has its fourfold axis in the film's plane.", "mean_static_permittivity": {"r²SCAN+rVV10": 46.9, "r²SCAN": 31.7, "PBEsol": 30.8, "LDA": 49.5}, "static_permittivity_normal_to_the_film": {"r²SCAN+rVV10": 67.9, "r²SCAN": 39.1, "PBEsol": 36.3, "LDA": 68.4}, "static_permittivity's_principal_values": {"r²SCAN+rVV10": [18.1, 49.7, 72.9], "r²SCAN": [19.6, 36.4, 39.2], "PBEsol": [21.2, 33.6, 37.7], "LDA": [19.7, 50.9, 77.8]}, "mean_optical_permittivity": {"r²SCAN+rVV10": 5.0, "r²SCAN": 4.95, "PBEsol": 5.43, "LDA": 5.49}, "gap_eV": {"r²SCAN+rVV10": 3.86, "r²SCAN": 3.76, "PBEsol": 3.3, "LDA": 3.38, "HSE06": 5.15}, "lattice_constants_A": {"r²SCAN+rVV10": [5.19, 4.968, 5.089], "r²SCAN": [5.212, 4.98, 5.132], "PBEsol": [5.181, 4.964, 5.113], "LDA": [5.134, 4.926, 5.029]}, "share_of_Hf_and_Zr_with_eight_bonds_of_those_that_vacancies_allow": {"r²SCAN+rVV10": 0.83, "r²SCAN": 0.33, "PBEsol": 0.37, "LDA": 1.0}, "what_explains_them_in_r²SCAN+rVV10": {"angles_deg": [91.1, 89.0, 90.0], "volume_per_cation_site_A3": 32.8, "density_g_per_cm3": 8.173, "by_element": {"Ti": {"coordination": 4.6, "bond_A": 1.907, "bader_charge_e": 2.34, "mean_born_charge_e": 5.19, "shift_against_O_pm_per_MV_per_cm": 2.02}, "Hf": {"coordination": 6.4, "bond_A": 2.118, "bader_charge_e": 2.73, "mean_born_charge_e": 5.33, "shift_against_O_pm_per_MV_per_cm": 2.82}, "Zr": {"coordination": 6.7, "bond_A": 2.142, "bader_charge_e": 2.7, "mean_born_charge_e": 5.41, "shift_against_O_pm_per_MV_per_cm": 2.61}, "O": {"coordination": 3.2, "bond_A": 2.113, "bader_charge_e": -1.35, "mean_born_charge_e": -2.68}}, "mean_stress_in_the_plane_GPa": -5.1, "anions'_mean_tetragonal_shift_along_a_b_c_A": [0.29, 0.0, 0.03], "effective_polar_frequency_per_cm": 209, "ions'_part_of_the_permittivity_33": {"linear": 62.7, "between fields of ±1 MV/cm": 66.5}}}, "monoclinic (P2₁/c)": {"orientation": "It has its long axis (when stress-free) along the film's normal and its twofold axis in the film's plane.", "mean_static_permittivity": {"r²SCAN+rVV10": 19.2, "r²SCAN": 19.7, "PBEsol": 20.0, "LDA": 19.0}, "static_permittivity_normal_to_the_film": {"r²SCAN+rVV10": 16.0, "r²SCAN": 16.3, "PBEsol": 16.5, "LDA": 15.6}, "static_permittivity's_principal_values": {"r²SCAN+rVV10": [15.5, 20.7, 21.6], "r²SCAN": [15.8, 21.3, 21.9], "PBEsol": [16.1, 21.5, 22.6], "LDA": [15.3, 20.2, 21.5]}, "mean_optical_permittivity": {"r²SCAN+rVV10": 4.89, "r²SCAN": 4.85, "PBEsol": 5.3, "LDA": 5.31}, "gap_eV": {"r²SCAN+rVV10": 3.52, "r²SCAN": 3.49, "PBEsol": 3.11, "LDA": 3.13, "HSE06": 4.78}, "lattice_constants_A": {"r²SCAN+rVV10": [5.19, 4.968, 5.284], "r²SCAN": [5.212, 4.98, 5.312], "PBEsol": [5.181, 4.964, 5.294], "LDA": [5.134, 4.926, 5.245]}, "what_explains_them_in_r²SCAN+rVV10": {"angles_deg": [98.3, 90.0, 90.0], "volume_per_cation_site_A3": 33.71, "density_g_per_cm3": 7.951, "by_element": {"Ti": {"coordination": 5.9, "bond_A": 2.009, "bader_charge_e": 2.35, "mean_born_charge_e": 5.15, "shift_against_O_pm_per_MV_per_cm": 0.61}, "Hf": {"coordination": 6.7, "bond_A": 2.118, "bader_charge_e": 2.72, "mean_born_charge_e": 5.21, "shift_against_O_pm_per_MV_per_cm": 0.41}, "Zr": {"coordination": 6.7, "bond_A": 2.128, "bader_charge_e": 2.68, "mean_born_charge_e": 5.29, "shift_against_O_pm_per_MV_per_cm": 0.44}, "O": {"coordination": 3.4, "bond_A": 2.115, "bader_charge_e": -1.34, "mean_born_charge_e": -2.62}}, "mean_stress_in_the_plane_GPa": -4.7, "effective_polar_frequency_per_cm": 351, "ions'_part_of_the_permittivity_33": {"linear": 11.3, "between fields of ±1 MV/cm": 11.3}}}}, "changes": {"from": "Hf0.5Zr0.5O2 with Ti on 6.25% of the cation sites, as a (001) film at 0% biaxial strain", "the polar phase's static permittivity normal to the film": {"r²SCAN+rVV10": -1.4, "r²SCAN": -1.6, "PBEsol": -1.4, "LDA": -0.8, "methods_agree_on_the_sign": "yes"}, "the polar phase's e33, in C/m²": {"r²SCAN+rVV10": 0.51, "r²SCAN": 0.57, "PBEsol": 0.49, "LDA": 0.36, "methods_agree_on_the_sign": "yes"}, "the polar phase's d33 with its plane clamped, in pm/V": {"r²SCAN+rVV10": 1.53, "r²SCAN": 1.76, "PBEsol": 1.51, "LDA": 1.12, "methods_agree_on_the_sign": "yes"}, "the tetragonal phase's static permittivity normal to the film, with its fourfold axis in the film's plane": {"r²SCAN+rVV10": -11.1, "r²SCAN": -18.8, "PBEsol": -44.6, "LDA": 2.0, "methods_agree_on_the_sign": "no", "note": "In at least one method the other case's tetragonal cell is far from its pure phase."}, "the monoclinic phase's static permittivity normal to the film, with its long axis (when stress-free) along the film's normal and its twofold axis in the film's plane": {"r²SCAN+rVV10": -0.3, "r²SCAN": -0.4, "PBEsol": -0.4, "LDA": -0.3, "methods_agree_on_the_sign": "yes"}}, "r²SCAN+rVV10_structure_of_the_polar_phase": {"cell_A": [[10.381, 0.0, 0.0], [0.0, 9.937, 0.0], [-0.005, -0.025, 10.159]], "fractional_positions": {"Ti": "0.9812 0.9945 0.9996; 0.7686 0.4942 0.7481", "Hf": "0.9832 0.9899 0.5004; 0.0168 0.7610 0.2494; 0.9829 0.4914 0.5018; 0.0132 0.2586 0.7489; 0.7341 0.7577 0.5001; 0.7348 0.2622 0.5040; 0.5157 0.7558 0.7469; 0.5166 0.7582 0.2498; 0.4839 0.4898 0.0000; 0.4840 0.4910 0.5006; 0.5179 0.2623 0.7509; 0.2664 0.9887 0.2497; 0.2315 0.7614 0.0017; 0.2334 0.7595 0.5003; 0.2340 0.2554 0.9971", "Zr": "0.0142 0.7604 0.7522; 0.9831 0.4902 0.9976; 0.0159 0.2572 0.2507; 0.7671 0.9904 0.7518; 0.7675 0.9915 0.2482; 0.7369 0.7576 0.9998; 0.7668 0.4905 0.2517; 0.7345 0.2599 0.9979; 0.4849 0.9892 0.9988; 0.4853 0.9909 0.5007; 0.5165 0.2588 0.2512; 0.2650 0.9910 0.7519; 0.2649 0.4914 0.7504; 0.2653 0.4909 0.2483; 0.2340 0.2586 0.5002", "O": "0.8682 0.8540 0.8747; 0.8815 0.8536 0.6231; 0.8684 0.8525 0.3735; 0.8884 0.8579 0.1203; 0.9300 0.5856 0.8131; 0.8135 0.5867 0.5731; 0.9351 0.5896 0.3208; 0.8166 0.5885 0.0703; 0.8621 0.3591 0.8684; 0.8811 0.3556 0.6254; 0.8690 0.3528 0.3757; 0.8832 0.3512 0.1221; 0.9366 0.0884 0.8256; 0.8171 0.0903 0.5704; 0.9363 0.0868 0.3197; 0.8200 0.0842 0.0616; 0.6174 0.8875 0.8727; 0.6331 0.8947 0.6246; 0.6188 0.8949 0.3741; 0.6339 0.8932 0.1240; 0.6879 0.6487 0.8098; 0.5638 0.6637 0.5636; 0.6852 0.6615 0.3182; 0.5660 0.6603 0.0669; 0.6177 0.3961 0.8756; 0.6364 0.4014 0.6309; 0.6191 0.3960 0.3788; 0.6318 0.3961 0.1256; 0.6830 0.1597 0.8178; 0.5660 0.1653 0.5678; 0.6876 0.1624 0.3192; 0.5683 0.1588 0.0690; 0.3663 0.8516 0.8745; 0.3818 0.8520 0.6253; 0.3685 0.8522 0.3747; 0.3822 0.8525 0.1251; 0.4352 0.5873 0.8172; 0.3153 0.5883 0.5670; 0.4362 0.5869 0.3168; 0.3147 0.5881 0.0653; 0.3673 0.3528 0.8751; 0.3836 0.3544 0.6252; 0.3683 0.3546 0.3750; 0.3825 0.3520 0.1230; 0.4360 0.0885 0.8168; 0.3148 0.0865 0.5659; 0.4356 0.0865 0.3164; 0.3153 0.0867 0.0668; 0.1126 0.9004 0.8816; 0.1309 0.8958 0.6264; 0.1188 0.8968 0.3764; 0.1319 0.8955 0.1265; 0.1820 0.6625 0.8206; 0.0660 0.6616 0.5674; 0.1855 0.6632 0.3172; 0.0659 0.6585 0.0702; 0.1155 0.3932 0.8736; 0.1305 0.3960 0.6245; 0.1170 0.3965 0.3745; 0.1324 0.3877 0.1221; 0.1860 0.1649 0.8131; 0.0641 0.1609 0.5681; 0.1857 0.1612 0.3147; 0.0631 0.1477 0.0606"}}, "notes_on_the_results": {"doubts": ["In r²SCAN and PBEsol the tetragonal cell has distorted with the cell's own period, and only 33 to 37% of the Hf and Zr that could have eight bonds keep them. That can halve its permittivity. The other methods are in a less distorted form.", "The methods disagree widely on the tetragonal phase's mean static permittivity: from 30.8 to 49.5."]}, "run_times": ["one phase's search with PET-MAD, and its r²SCAN+rVV10 relaxations in our DFT code, 3 runs (96 atoms): 216 to 412 s each on 4 vCPUs (AMD EPYC).", "one phase's search with PET-MAD, and its r²SCAN+rVV10 relaxations in our DFT code, 3 runs (96 atoms): 200 to 458 s each on 8 vCPUs (AMD EPYC).", "one phase's r²SCAN+rVV10 relaxations in our DFT code as a clamped film, with starts and steps from PET-MAD, 3 runs (96 atoms): 403 to 1,511 s each on 8 vCPUs (Intel Xeon).", "r²SCAN+rVV10 relaxations and responses to fields and strains, for 3 phases, in our DFT code (96 atoms): 5,983 s on 16 vCPUs (Intel Xeon).", "the phases relaxed again in r²SCAN, in our DFT code, with steps from PET-MAD (96 atoms): 745 s on 8 vCPUs (Intel Xeon).", "r²SCAN relaxations and responses to fields and strains, for 3 phases, in our DFT code (96 atoms): 2,014 s on 16 vCPUs (Intel Xeon).", "the phases relaxed again in PBEsol, in our DFT code, with steps from PET-MAD (96 atoms): 1,275 s on 8 vCPUs (Intel Xeon).", "PBEsol relaxations and responses to fields and strains, for 3 phases, in our DFT code (96 atoms): 3,253 s on 16 vCPUs (Intel Xeon).", "the phases relaxed again in LDA, in our DFT code, with steps from PET-MAD (96 atoms): 228 s on 8 vCPUs (Intel Xeon).", "LDA relaxations and responses to fields and strains, for 3 phases, in our DFT code (96 atoms): 901 s on 16 vCPUs (AMD EPYC).", "HSE06 single points in our DFT code, with a search for lower electronic states (96 atoms): 1,125 s on 16 vCPUs (AMD EPYC)."]}